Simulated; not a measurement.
{"formula": "Sc6Fe2Bi", "space_group": "Immm", "property": "electric field gradients and quadrupole couplings", "method": {"name": "r²SCAN", "program": "dft", "known_error": "In our tests on 74 crystals, none a known magnet or with a U, 83 quadrupole couplings lay typically 10% from the measured ones, but small ones can be far off, and in four salts with nearly degenerate d orbitals Fe's Mössbauer splittings were mostly 1.6 to 3 times too large."}, "notes": ["The gradients are for atoms at rest. Vzz is the tensor's principal value of largest size. A coupling is the size of eQVzz/h, for the isotope's tabulated quadrupole moment Q (Stone, IAEA, INDC(NDS)-0833, 2021, and for Bi arXiv:2503.19488). A site's number counts its element's sites in the structure's order. The gradients are calculated with harder PAW data than usual, which can change the gradients at elements other than Bi by about a tenth.", "Spin–orbit coupling is left out, which can move the gradients at and beside Bi. In our tests it moved some heavy elements' by next to nothing, and Bi's in Bi₂Se₃ by over half.", "The gradients are those of the magnetic state, whose order, uneven filling of the orbitals or slight distortion can give a site a gradient or an asymmetry that the structure's symmetry forbids. Where it makes a site's atoms differ, the largest is given. An NQR line leaves out the hyperfine field of that order, which would split it.", "The remaining notes are on the crystal's structure and ground state.", "r²SCAN puts the magnetic metals Cr, Fe and Co too low in energy beside many of their compounds, so one that has been made can seem unstable, most of all where that element is among its competing phases.", "r²SCAN can give a metal moments that are too large, or that the real one lacks, and can choose the wrong order."], "caution": "Some of these results are doubtful; see the notes after them.", "structure": {"cell": {"a": 8.98, "b": 9.089, "c": 9.448}, "sites": [["Sc", "8l", 0, 0.2008, 0.1876], ["Sc", "8m", 0.2768, 0, 0.2377], ["Sc", "8n", 0.3126, 0.2837, 0], ["Fe", "4e", 0.1211, 0, 0], ["Fe", "4i", 0, 0, 0.3864], ["Bi", "2b", 0, 0.5, 0.5], ["Bi", "2d", 0.5, 0, 0.5]], "relaxed_in": "r²SCAN", "starting_structure": "a calculated one from the Alexandria database"}, "values": {"sites": {"Sc1": {"Vzz_1e21_V_per_m2": -1.18, "asymmetry": 0.27, "isotope": "45Sc", "quadrupole_coupling_size_MHz": 6.28, "highest_NQR_line_MHz": 1.34}, "Sc2": {"Vzz_1e21_V_per_m2": -0.77, "asymmetry": 0.09, "isotope": "45Sc", "quadrupole_coupling_size_MHz": 4.11, "highest_NQR_line_MHz": 0.881}, "Sc3": {"Vzz_1e21_V_per_m2": -4.55, "asymmetry": 0.98, "isotope": "45Sc", "quadrupole_coupling_size_MHz": 24.2, "highest_NQR_line_MHz": 4.65}, "Fe1": {"Vzz_1e21_V_per_m2": 1.91, "asymmetry": 0.63}, "Fe2": {"Vzz_1e21_V_per_m2": 2.21, "asymmetry": 0.63}, "Bi1": {"Vzz_1e21_V_per_m2": -7.34, "asymmetry": 0.57, "Vzz_axis": "along b", "isotope": "209Bi", "quadrupole_coupling_size_MHz": 74.8, "highest_NQR_line_MHz": 12.1}, "Bi2": {"Vzz_1e21_V_per_m2": 9.79, "asymmetry": 0.81, "Vzz_axis": "along a", "isotope": "209Bi", "quadrupole_coupling_size_MHz": 99.9, "highest_NQR_line_MHz": 15.7}}}, "ground_state": {"method": "r²SCAN", "program": "dft", "energy_above_hull_meV_per_atom": 73, "magnetic_order": "ferromagnetic", "kind_of_order_is_decided_in_this_method": false}, "notes_on_the_results": {"notes": ["By Löwdin's projections, Bi1's p orbital along the axis of Vzz holds 1.34 electrons, and the two across it 1.34 each on average; Bi2's p orbital along the axis of Vzz holds 1.34 electrons, and the two across it 1.39 each on average. These counts move charge from anions to cations, so they compare only between sites with like neighbours, and to about 0.03 electron. In our tests an imbalance of under 0.2 electron followed the gradient poorly.", "At Sc1, Sc2, Sc3, Fe1 and Fe2, a coarser mesh of k-points may change the gradient by up to a quarter, or by 0.04 × 10²¹ V/m² where it is small.", "Where the asymmetry is near 1, Vzz's sign and axis say little.", "The remaining notes are on the crystal's structure and ground state.", "The magnetic order is undecided, since the lowest states are too close to rank with confidence."]}, "run_times": {"this_property": ["r²SCAN single point with electric field gradients, 2 runs (18 atoms, spin-polarised, 800 eV cutoff): 1.9 min (256 k-points) and 3.4 min (500 k-points) on 16 vCPUs (AMD EPYC).", "r²SCAN single point (18 atoms, 256 k-points, spin-polarised): 2.0 min on 16 vCPUs (AMD EPYC).", "Together these used 2.0 vCPU-hours."]}}